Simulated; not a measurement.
{"formula": "Na2Ti3O7", "space_group": "P2_1/m", "property": "the phonon spectrum, its stability, and the vibrational entropy and zero-point energy", "method": {"name": "harmonic phonons, starting from the crystal as relaxed in r²SCAN", "program": "dft", "settings": {"functional": "PBEsol"}, "run_in": "PBEsol", "as_run": ["The crystal was first relaxed again in that method, from 12.06 to 12.01 Å³ per atom.", "The LO–TO splitting is from Born charges and ε∞ found by perturbation theory with PBEsol."], "by_quantity": ["standard entropy: PBEsol, harmonic, at 298 K, on the crystal relaxed again in that", "heat capacity: PBEsol, harmonic, at constant volume, at 298 K, on the crystal relaxed again in that", "highest phonon at Γ without LO–TO splitting: PBEsol, harmonic, on the crystal relaxed again in that"], "in_general": "Force constants come from frozen waves, after relaxing the crystal again if the functional is another, and the LO–TO splitting from Born charges. Anharmonicity is left out, so a structure that heat keeps stable can have imaginary modes. Soft modes depend strongly on the cell, and therefore on the functional. Nine in ten simple crystals' entropies lie within 6% of measured ones (76 tests; CRC Handbook; Robie and Hemingway, 1995). The DFT code gives the forces and Born charges. Our own scripts find the force constants and frequencies at the calculated wavevectors. phonopy interpolates between them, and the scripts sum over its modes."}, "notes": ["Harmonic phonons with PBEsol, by frozen waves at 8 distinct wavevectors, interpolated by phonopy from a superlattice that is at least 7 Å across. The crystal was first relaxed again in that method, from 12.06 to 12.01 Å³ per atom. The LO–TO splitting is from Born charges and ε∞ found by perturbation theory with PBEsol.", "Dispersion: every mode's frequency in cm⁻¹ along three lines from Γ, in the reciprocal axes of the conventional cell, up to the wave that doubles the primitive cell. A point with * is interpolated. At ζ = 0 the modes have the field of a long wave along that line. On a superlattice under 10 Å across, a low mode with * can be off by half or more, as one was in HfVGe."], "caution": "Some of these results are doubtful; see the notes after them.", "values": {"has_no_imaginary_phonon_by_PBEsol": true, "lowest_optical_phonon_at_Γ_(negative_if_imaginary)_by_PBEsol_in_cm⁻¹": 71, "highest_phonon_at_Γ_without_the_LO_shift_by_PBEsol_in_cm⁻¹": 891, "lowest_phonon_among_the_waves_that_double_the_cell_(negative_if_imaginary)_by_PBEsol_in_cm⁻¹": 43, "most_imaginary_phonon_(negative_or_0_if_there_is_none)_by_PBEsol_in_cm⁻¹": 0, "top_of_the_phonon_spectrum_by_PBEsol_in_cm⁻¹": 934, "mean_phonon_frequency_by_PBEsol_in_cm⁻¹": 350, "ratio_of_the_lowest_phonon_gap's_upper_edge_to_its_lower_(1_if_there_is_no_gap)_by_PBEsol": 1.01, "zero-point_energy_by_PBEsol_in_meV_per_atom": 65.0, "vibrational_entropy_at_298_K_by_PBEsol_in_J/(K·mol_of_atoms)": 20.2, "harmonic_heat_capacity_at_298_K_by_PBEsol_in_J/(K·mol_of_atoms)": 19.3}, "structure": {"cell": {"a": 8.551, "b": 3.784, "c": 9.137, "beta": 101.72}, "sites": [["Na", "2e", -0.0015, 0.25, 0.1585], ["Na", "2e", 0.1811, 0.25, 0.5854], ["Ti", "2e", 0.5313, 0.25, 0.2802], ["Ti", "2e", 0.6473, 0.25, 0.985], ["Ti", "2e", 0.7496, 0.25, 0.6763], ["O", "2e", 0.3034, 0.25, 0.3171], ["O", "2e", 0.415, 0.25, 0.0436], ["O", "2e", 0.5153, 0.25, 0.7535], ["O", "2e", 0.6497, 0.25, 0.4626], ["O", "2e", 0.7189, 0.25, 0.1876], ["O", "2e", 0.8255, 0.25, 0.9087], ["O", "2e", 0.9445, 0.25, 0.6532]], "relaxed_in": "r²SCAN", "starting_structure": "a measured one from the Crystallography Open Database"}, "notes_on_the_results": {"notes": ["Structure in PBEsol: {\"group\": \"P2_1/m\", \"cell\": {\"a\": 8.549, \"b\": 3.783, \"c\": 9.106, \"beta\": 101.73}, \"sites\": [[\"Na\", \"2e\", -0.0016, 0.25, 0.159], [\"Na\", \"2e\", 0.1812, 0.25, 0.585], [\"Ti\", \"2e\", 0.5305, 0.25, 0.2796], [\"Ti\", \"2e\", 0.6462, 0.25, 0.9848], [\"Ti\", \"2e\", 0.7484, 0.25, 0.6768], [\"O\", \"2e\", 0.3037, 0.25, 0.3166], [\"O\", \"2e\", 0.4148, 0.25, 0.0432], [\"O\", \"2e\", 0.515, 0.25, 0.7541], [\"O\", \"2e\", 0.6481, 0.25, 0.4632], [\"O\", \"2e\", 0.7181, 0.25, 0.1879], [\"O\", \"2e\", 0.8246, 0.25, 0.9085], [\"O\", \"2e\", 0.9434, 0.25, 0.6526]]} Neighbours: Na1 has 7 O at 2.46 to 2.71 Å. Na2 has 9 O (3 at 2.24 to 2.48 and 6 at 2.81 to 2.95 Å). Ti1 and Ti2 have 6 O at 1.77 to 2.18 Å [TiO₆ octahedron, uneven bonds, angles 78 to 105°]. Ti3 has 6 O (1 at 1.73 and 5 at 1.95 to 2.25 Å) [TiO₆ octahedron, uneven bonds, angles 77 to 104°]. O1 has 3 Ti (2 at 1.95 and 1 at 2.03 Å) and 2 Na at 2.71 and 2.85 Å. O2 and O3 have 4 Ti at 1.94 to 2.25 Å. O4 has 2 Ti at 1.77 and 1.96 Å (172° apart) and 2 Na at 2.48 Å. O5 has 2 Ti at 1.83 and 1.95 Å (107° apart) and 3 Na (1 at 2.46 and 2 at 2.81 Å). O6 has 2 Ti at 1.80 and 2.08 Å (106° apart) and 3 Na (1 at 2.46 and 2 at 2.57 Å). O7 has 1 Ti at 1.73 Å and 5 Na (1 at 2.24, 2 at 2.53 and 2 at 2.91 Å). The shortest Na–Ti distance is 3.03 Å, Ti–Ti 3.04 Å and Na–Na 3.46 Å.", "Stability: no mode is imaginary at the wavevectors that were calculated. Between them the interpolation dips to 9i cm⁻¹ in a few modes, which is probably its own error.", "At Γ the optical modes are at 71, 72, 97, 110, 112, 113 (×2), 115, 135, 147, 149, 149, 151, 165, 167, 187, 188, 189, 193, 209, 211, 213, 223, 224, 229, 242, 244, 248, 250, 265, 272, 274, 275, 277, 279, 287, 288, 303, 308, 309, 323, 339, 340, 374, 375, 384, 399, 428, 434, 450, 465, 466, 467, 481, 507, 538, 547, 564, 565, 605, 629, 655, 671, 703, 727, 801, 825, 867 and 891 cm⁻¹. That is without the field of a longitudinal wave, with which the highest is 934 cm⁻¹. No mode elsewhere is higher.", "On the zone's boundary, where a wave doubles the cell, the lowest mode at each point is 43 cm⁻¹ at q = (1/2, 0, 0), 55 cm⁻¹ at q = (1/2, 0, 1/2), 61 cm⁻¹ at q = (1/2, 1/2, 1/2), 61 cm⁻¹ at q = (0, 0, 1/2), 61 cm⁻¹ at q = (1/2, 1/2, 0), 62 cm⁻¹ at q = (0, 1/2, 1/2) and 62 cm⁻¹ at q = (0, 1/2, 0). The softest has 55% of its kinetic energy on Ti and 36% on O, and moves the atoms mostly along b. Here q is in the reciprocal axes of the conventional cell.", "Branches, with each element's share of their kinetic energy: 68 from 0 to 785 cm⁻¹ (57% O, 25% Ti, 18% Na); 4 from 795 to 934 cm⁻¹ (82% O, 17% Ti). The gap between them is 10 cm⁻¹ wide, and the frequency of its upper edge is 1.01 times that of its lower edge.", "The mean frequency is 350 cm⁻¹. By element it is 151 for Na, 322 for Ti and 418 for O. At 298 K the root-mean-square displacement along one axis, averaged over all directions, is 0.167 Å for Na, 0.083 Å for Ti and 0.099 Å for O. No displacement here counts as a value, and each may be far off, since they rest on the longest waves, which the interpolation makes too soft.", "The zero-point energy is 65.0 meV per atom, and the vibrational free energy, with it, is 37 meV per atom at 298 K, −52 at 600 K and −226 at 1000 K. At 298 K the entropy is 20.2 and the heat capacity at constant volume 19.3 J/(K·mol of atoms), which is 77% of 3R. These leave out anharmonicity and thermal expansion.", "Along (ζ, 0, 0), ζ = 0: 0 (×3), 72, 72, 97, 110, 112, 113, 115, 117, 135, 147, 149, 149, 151, 165, 167, 188, 188, 189, 209, 211, 212, 213, 223, 229, 242, 244, 244, 248, 254, 265, 272, 274, 275, 277, 282, 287, 288, 306, 309, 313, 324, 339, 340, 374, 376, 384, 399, 428, 434, 450, 465, 466, 467, 481, 507, 541, 564, 565, 585, 605, 629, 657, 671, 721, 728, 825, 867, 888, 891; ζ = 1/4*: 29, 29, 57, 63, 79, 96, 107, 108, 113, 116, 120, 132, 144, 144, 151, 152, 165, 167, 186, 190, 194, 202, 207, 214, 215, 222, 225, 238, 240, 245, 246, 251, 265, 267, 271, 277, 278, 287, 290, 294, 303, 309, 313, 325, 337, 341, 372, 377, 383, 404, 428, 434, 450, 463, 465, 466, 481, 508, 537, 564, 569, 585, 605, 629, 658, 671, 721, 727, 827, 862, 888, 894; ζ = 1/2: 43, 50, 52, 79, 91, 97, 106, 107, 113, 119, 122, 123, 141, 142, 152, 152, 158, 167, 184, 190, 193, 200, 206, 216, 216, 219, 232, 235, 237, 239, 247, 251, 263, 265, 271, 279, 280, 286, 290, 300, 304, 306, 315, 327, 335, 343, 374, 375, 383, 409, 428, 435, 450, 458, 465, 467, 481, 508, 534, 564, 571, 585, 605, 629, 660, 671, 721, 725, 830, 859, 888, 897.", "Along (0, ζ, 0), ζ = 0: 0 (×3), 71, 72, 97, 110, 113 (×2), 115, 119, 135, 149, 149, 149, 151, 165, 167, 187, 188, 189, 193, 210, 211, 213, 223, 224, 229, 242, 247, 248, 250, 268, 272, 274, 275, 279, 287, 288, 303, 308, 309, 318, 323, 339, 340, 374, 375, 384, 399, 434, 450, 465, 466, 467, 481, 496, 538, 547, 564, 565, 604, 629, 655, 671, 703, 728, 785, 801, 825, 867, 891; ζ = 1/4*: 58, 69, 71, 74, 97, 97, 117, 129, 130, 134, 138, 149, 157, 165, 166, 175, 187, 189, 198, 203, 205, 205, 209, 219, 219, 223, 236, 239, 246, 250, 251, 271, 273, 274, 294, 303, 307, 316, 324, 325, 348, 350, 352, 361, 363, 370, 375, 376, 391, 395, 429, 432, 439, 443, 453, 481, 499, 510, 569, 585, 604, 617, 648, 669, 689, 720, 735, 768, 795, 827, 859, 878; ζ = 1/2: 62 (×2), 99 (×2), 120 (×2), 123 (×2), 144 (×2), 155 (×2), 160 (×2), 169 (×2), 190 (×2), 199 (×2), 215 (×2), 218 (×2), 227 (×2), 242 (×2), 252 (×2), 269 (×2), 296 (×2), 309 (×2), 333 (×2), 342 (×2), 362 (×2), 366 (×2), 382 (×2), 391 (×2), 420 (×2), 439 (×2), 453 (×2), 476 (×2), 490 (×2), 611 (×2), 613 (×2), 656 (×2), 734 (×2), 749 (×2), 805 (×2), 853 (×2).", "Along (0, 0, ζ), ζ = 0: 0 (×3), 72, 85, 97, 110, 112, 113, 115, 118, 135, 147, 149, 149, 151, 165, 167, 187, 188, 189, 203, 209, 211, 213, 223, 229, 241, 242, 244, 248, 255, 265, 272, 275, 277, 278, 287, 288, 298, 303, 309, 323, 339, 340, 363, 374, 384, 389, 428, 434, 439, 464, 465, 467, 481, 507, 510, 538, 549, 564, 565, 605, 629, 671, 702, 728, 777, 814, 825, 867, 934; ζ = 1/4*: 35, 36, 51, 72, 89, 91, 113, 113, 114, 115, 117, 130, 140, 146, 151, 165, 165, 167, 186, 190, 192, 200, 207, 211, 217, 217, 227, 230, 238, 241, 247, 256, 266, 270, 271, 275, 279, 286, 288, 296, 306, 310, 327, 337, 348, 364, 370, 383, 399, 427, 430, 435, 457, 468, 471, 480, 507, 516, 537, 550, 562, 564, 606, 628, 672, 691, 746, 777, 813, 818, 867, 934; ζ = 1/2: 61, 63, 64, 71, 72, 94, 108, 113, 114, 115, 131, 136, 145, 148, 151, 152, 163, 175, 186, 190 (×2), 191, 207, 213, 215, 216, 223, 232, 235, 236, 250, 255, 259, 266, 271, 275, 280, 287, 288, 295, 309, 312, 331, 332, 354, 365, 370, 384, 407, 426, 426, 430, 457, 470, 472, 478, 506, 521, 534, 554, 561, 562, 608, 627, 673, 685, 761, 778, 806, 813, 868, 933."], "on_the_method": {"caveats": ["Stability: no mode is imaginary at the wavevectors that were calculated. Between them the interpolation dips to 9i cm⁻¹ in a few modes, which is probably its own error."]}}, "run_times": {"this_calculation": ["PBEsol single point, 50 runs (24 atoms): from 8 s (36 k-points) to 38 s (64 k-points) on 4 vCPUs (AMD EPYC), summing to 24 min.", "PBEsol single point, 145 runs: from 10 s (24 atoms, 150 k-points) to 37 s (48 atoms, 32 k-points) on 16 vCPUs, summing to 42 min.", "PBEsol relaxation (24 atoms, 36 k-points, 6 steps): 10 s on 16 vCPUs (AMD EPYC).", "PBEsol single point with band energies (24 atoms, 36 k-points, bands at 93 k-points): 8 s on 16 vCPUs (AMD EPYC).", "PBEsol single point with band energies (24 atoms, 36 k-points, bands at 37 k-points): 12 s on 4 vCPUs (AMD EPYC).", "PBEsol DFPT permittivity and Born charges with their ground state (24 atoms, 36 k-points, 128-point k-mesh for the field's response in a reduced basis): 58 s on 16 vCPUs (AMD EPYC).", "phonopy, phonon spectrum and thermal properties from given force constants (24 atoms): 23 s on 4 vCPUs (Intel Xeon).", "phonopy, phonon dispersion from given force constants (24 atoms): 2 s on 4 vCPUs (Intel Xeon).", "Together these used 13 vCPU-hours."]}}